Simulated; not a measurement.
{"formula": "LiPuO2", "space_group": "P2_1/c", "property": "relaxed structure and formation energy", "method": {"name": "r²SCAN", "program": "dft", "known_error": "On compounds of Pa to Cm in our tests, with or without rVV10, it missed over 50 measured formation enthalpies by 0.07 to 0.08 eV per atom and 147 volumes by 2.2% on average."}, "notes": ["A learned potential took the relaxation's first steps, and DFT finished it. No distortion of lower symmetry was looked for, except any that an order of spins or orbitals brings, so the crystal may be unstable against one.", "The values with spin–orbit coupling rest on a further run, with no atom moved and the spins started along c. All the others leave it out. With Pa to Cm we haven't tested the coupling's effect on the formation energy against measurement, and it can differ much between functionals and between programs.", "The hull is built from a list of measured and predicted phases of these elements, in the same method. Most of those were relaxed by a learned potential and then loosely by DFT, which in a few left the potential's cell as it was.", "In our tests the cohesive energies of Th to Cm missed by up to 1 eV per atom.", "The density takes Pu's mass number as 244.", "A label such as O1 counts that element's sites, in the structure's order.", "The formation energy is relative to bcc Li, distorted δ-Pu (not its usual form, antiferromagnetic in r²SCAN, unlike the real metal) and O₂ molecules.", "Our list of phases has no other structure of this formula, so none was compared.", "A partly filled 5f shell has several states in r²SCAN, and a calculation can end in one that is up to 0.1 eV per atom above the lowest, with another gap and another ranking of the magnetic orders.", "The moments on plutonium are the spins alone, without the orbital moment, which opposes the spin and is usually as large or larger. The real moments on plutonium, and their order, may be quite different, or they may vanish. With five 5f electrons plutonium's real moment is about 1 μB at most, and with six it is zero, so a larger spin here doesn't mean a larger real moment.", "Plutonium has no stable isotope, so this crystal is radioactive.", "With spin–orbit coupling a gap in r²SCAN is usually too narrow, so it needn't be nearer the real one than the gap without.", "r²SCAN can choose the wrong magnetic order, or give one to a crystal that really has none."], "structure": {"cell": {"a": 6.497, "b": 6.082, "c": 6.736, "beta": 120.62}, "sites": [["Li", "4e", 0.1833, 0.1675, 0.399], ["Pu", "4e", 0.2766, 0.6377, 0.5418], ["O", "4e", 0.0516, 0.5983, 0.7297], ["O", "4e", 0.4683, 0.1963, 0.1128]], "relaxed_in": "r²SCAN", "before_relaxation": {"source": "a calculated one from the Alexandria database", "space_group": "P2_1/c", "cell": {"a": 6.437, "b": 6.197, "c": 6.576, "beta": 120.51}, "sites": [["Li", "4e", 0.1941, 0.1567, 0.4225], ["Pu", "4e", 0.271, 0.6323, 0.5299], ["O", "4e", 0.0505, 0.607, 0.7328], ["O", "4e", 0.4798, 0.1834, 0.1337]]}}, "values": {"formation_energy_eV_per_atom": -2.851, "energy_above_hull_meV_per_atom": 39, "cohesive_energy_eV_per_atom": 5.48, "band_gap_eV": 0.48, "gap_is_direct": true, "least_direct_gap_eV": 0.48, "density_g_per_cm3": 8.21, "volume_Å3_per_atom": 14.31, "magnetic_order": "ferromagnetic", "kind_of_order_is_decided_in_this_method": true, "net_moment_μB_per_formula_unit": 5.0, "formation_energy_with_spin_orbit_eV_per_atom": -2.834, "band_gap_with_spin_orbit_eV": 0.35, "dimensions_of_bonding": 3, "is_polar": false, "nearest_neighbours_Å": {"Li–O": 1.86, "Pu–O": 2.29}, "neighbours": {"Li": "3 O (1 at 1.86, 1 at 1.91 and 1 at 1.94 Å) [LiO₃, flat, with angles of 105, 110 and 143°]", "Pu": "6 O at 2.29 to 2.45 Å", "O1": "2 Li at 1.91 and 1.94 Å (154° apart) and 3 Pu (1 at 2.38 and 2 at 2.45 Å)", "O2": "1 Li at 1.86 Å and 3 Pu (1 at 2.29, 1 at 2.30 and 1 at 2.39 Å)"}, "shortest_distances_of_other_pairs_Å": {"Li–Pu": 2.96, "Li–Li": 3.51, "Pu–Pu": 3.63}, "lowest_mixture_of_other_formulas": [{"formula": "Pu2O3", "space_group": "Ia-3", "share_of_atoms": 0.625, "formation_energy_eV_per_atom": -3.435, "structure_is_from": "the Materials Project"}, {"formula": "Li2O", "space_group": "Fm-3m", "share_of_atoms": 0.375, "formation_energy_eV_per_atom": -1.982, "structure_is_from": "the Materials Project"}], "energy_above_that_mixture_meV_per_atom": 39}, "notes_on_the_results": {"notes": ["Through its 3 O, Li shares edges with 2 Pu, and corners with 2 Li (Li–O–Li 154°) and 5 Pu. Through its 6 O, Pu shares edges with 2 Li and 4 Pu, and corners with 5 Li and 4 Pu (Pu–O–Pu 129 to 160°).", "The band gap is direct, at Γ. Both edges of the gap belong to the majority spin. r²SCAN puts the filled 5f levels of plutonium too high and the empty ones too low, so the real gap may be much wider than r²SCAN's, as it was by 1.5 to 2 eV in our tests of three dioxides.", "Spin–orbit coupling changes the gap by at most a third, and on average narrows the direct gaps by under a third of the least one, so the bands are taken not to be inverted by it."]}, "run_times": {"relaxation_and_ground_state": ["The learned potential PET-OMat, first guess at the structure, which DFT may not use (16 atoms): 10 s on 4 vCPUs (AMD EPYC).", "r²SCAN single point, 6 runs (16 atoms, spin-polarised): from 2.1 min (56 k-points, light settings) to 5.8 min (48 k-points) on 4 vCPUs (Intel Xeon), summing to 18 min.", "r²SCAN single point, 16 runs (spin-polarised): from 27 s (32 atoms, 32 k-points, light settings) to 6.4 min (16 atoms, 180 k-points) on 16 vCPUs, summing to 25 min.", "r²SCAN relaxation, 3 runs (16 atoms, spin-polarised): from 7.6 min (96 k-points, 10 steps) to 14 min (96 k-points, 6 steps) on 16 vCPUs (Intel Xeon), summing to 30 min.", "r²SCAN relaxation, with its SCF unconverged (16 atoms, 96 k-points, spin-polarised): 2.4 min on 16 vCPUs (AMD EPYC).", "r²SCAN single point with band energies, 3 runs (16 atoms, spin-polarised): from 55 s (56 k-points, bands at 17 k-points) to 1.8 min (180 k-points, bands at 185 k-points) on 16 vCPUs (Intel Xeon), summing to 4.0 min.", "r²SCAN+SOC single point with band energies, 2 runs (16 atoms, 56 k-points): 4.3 min (bands at 17 k-points) and 15 min (with a search for the band edges over many further k-points) on 16 vCPUs (Intel Xeon).", "Together these used 23 vCPU-hours."]}}